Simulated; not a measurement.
{"formula": "Mn3O4", "space_group": "I4_1/amd", "property": "the optical frequencies, with the atoms that move in each", "method": {"name": "lattice dynamics at Γ, starting from the crystal as relaxed in PBE0", "program": "our DFT code", "run_in": "PBE0", "as_run": ["Our DFT code calculated the vibrations at Γ by perturbation theory in PBE0, for the relaxed crystal, in its magnetic order and averaged over that order's domains. The force constants come from a coarser k-mesh than usual, on which soft polar vibrations come out too soft."], "in_general": "The harmonic frequencies at the zone centre of the primitive cell are calculated in the ground state's own method and magnetic order, for a metal or an insulator. They leave out the longitudinal shift, anharmonicity and the rest of the zone, so they can't show that a crystal is stable. Against 15 or more crystals' measurements, r²SCAN's and HSE06's highest frequency was typically 2 or 3% off, more if soft. Our DFT code gives the force constants, or VASP the forces on displaced atoms, from which our own scripts take them. The scripts impose the crystal's symmetry and the acoustic sum rule, and find the modes."}, "notes": ["Our DFT code calculated the vibrations at Γ by perturbation theory in PBE0, for the relaxed crystal, in its magnetic order and averaged over that order's domains. The force constants come from a coarser k-mesh than usual, on which soft polar vibrations come out too soft."], "values": {"lowest_optical_vibration_at_Γ_in_cm⁻¹": 126, "highest_vibration_at_Γ_without_the_longitudinal_shift_in_cm⁻¹": 677}, "structure": {"origin_choice": 2, "cell": {"a": 5.744, "c": 9.525}, "sites": [["Mn", "4a", 0, 0.75, 0.125], ["Mn", "8d", 0, 0, 0.5], ["O", "16h", 0, 0.029, 0.2575]], "relaxed_in": "PBE0", "starting_structure": "a measured one from the Crystallography Open Database"}, "notes_on_the_results": {"notes": ["Optical vibrations at Γ in cm⁻¹, each with the element that has the largest share of its kinetic energy: 126 (×2, 82% Mn), 165 (×2, 95% Mn), 172 (×2, 86% Mn), 181 (80% Mn), 186 (96% Mn), 186 (94% Mn), 229 (81% Mn), 234 (×2, 52% O), 283 (91% Mn), 284 (72% O), 292 (×2, 91% O), 321 (100% O), 366 (81% O), 371 (×2, 60% O), 383 (100% O), 392 (50% O), 399 (100% O), 400 (85% Mn), 473 (81% O), 474 (54% O), 485 (×2, 95% O), 489 (×2, 67% O), 522 (91% O), 593 (×2, 100% O), 598 (81% O), 611 (×2, 70% O), 640 (98% O), 645 (89% O), 677 (100% O). In a polar crystal these are the transverse frequencies.", "Each element's frequency in cm⁻¹, if one of its atoms moved in every primitive cell, all in step, with the other atoms held, as a root mean square over sites and directions: Mn 286 and O 464. The root mean square of all the frequencies at Γ, with the three acoustic ones as zero, is 397 cm⁻¹."]}, "run_times": {"this_calculation": ["Our DFT code, PBE0 DFPT Γ-point phonons with their ground state (14 atoms, 3×3×3 k-mesh, spin-polarised): 38 min on 16 vCPUs (AMD EPYC)."]}}